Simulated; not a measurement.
{"formula": "K2Al2O(OH)6", "space_group": "Aea2", "property": "relaxed structure and formation energy", "method": {"name": "r²SCAN", "program": "dft", "known_error": "On oxides and halides in our tests, it missed measured formation enthalpies by 0.07 eV per atom and volumes by 1% on average. Its competing phases and elements may have used any of our builds. Put on one zero, their energies agreed within 0.13 meV per atom in nine of ten, but about one magnetic run in fifty ended in another state."}, "notes": ["A learned potential took the relaxation's first steps, and DFT finished it. No distortion of lower symmetry was looked for, except any that an order of spins or orbitals brings, so the crystal may be unstable against one.", "The hull is built from a list of measured and predicted phases of these elements, in the same method. Most of those were relaxed by a learned potential and then loosely by DFT, which in a few left the potential's cell as it was.", "The formation energy leaves out zero-point energy, which matters with so much hydrogen.", "A label such as O1 counts that element's sites, in the structure's order.", "The formation energy is relative to bcc K, fcc Al, O₂ molecules and H₂ molecules.", "Our list of phases has no other structure of this formula, so none was compared.", "The gap in r²SCAN is typically 20 to 30% too narrow, by our tests."], "structure": {"cell": {"a": 10.092, "b": 7.53, "c": 9.983}, "sites": [["K", "8b", 0.1988, 0.03, 0], ["Al", "8b", 0.0063, 0.2099, 0.263], ["O", "4a", 0, 0, 0.195], ["O", "8b", 0.0663, 0.2218, 0.429], ["O", "8b", 0.1207, 0.3338, 0.164], ["O", "8b", 0.147, 0.1769, 0.7569], ["H", "8b", 0.0086, 0.1816, 0.5002], ["H", "8b", 0.1278, 0.4578, 0.1938], ["H", "8b", 0.2257, 0.2407, 0.7262]], "relaxed_in": "r²SCAN", "before_relaxation": {"source": "a calculated one from the Open Quantum Materials Database", "space_group": "Aea2", "cell": {"a": 9.97, "b": 7.472, "c": 9.865}, "sites": [["K", "8b", 0.1993, 0.0283, 0], ["Al", "8b", 0.0065, 0.2115, 0.2654], ["O", "4a", 0, 0, 0.1949], ["O", "8b", 0.065, 0.2205, 0.4349], ["O", "8b", 0.1242, 0.3364, 0.1661], ["O", "8b", 0.149, 0.1731, 0.7572], ["H", "8b", 0.0041, 0.1795, 0.5067], ["H", "8b", 0.1319, 0.4641, 0.1973], ["H", "8b", 0.2287, 0.2406, 0.7244]]}}, "values": {"formation_energy_eV_per_atom": -1.909, "energy_above_hull_meV_per_atom": 0, "cohesive_energy_eV_per_atom": 4.43, "band_gap_eV": 5.26, "gap_is_direct": true, "least_direct_gap_eV": 5.26, "density_g_per_cm3": 2.19, "volume_Å3_per_atom": 11.16, "magnetic_order": "none", "dimensions_of_bonding": 3, "is_polar": true, "nearest_neighbours_Å": {"O–H": 0.97, "Al–O": 1.72, "K–O": 2.72}, "neighbours": {"K": "8 O at 2.72 to 3.34 Å [2 more O at 3.73 to 3.75 Å]", "Al": "4 O (1 at 1.72, 2 at 1.77 and 1 at 1.78 Å) [AlO₄ tetrahedron, angles 106 to 115°]", "O1": "2 Al at 1.72 Å (134° apart) and 2 K at 2.80 Å", "O2": "1 H at 0.97 Å, 1 Al at 1.77 Å and 3 K (1 at 2.77, 1 at 2.86 and 1 at 3.34 Å)", "O3": "1 H at 0.98 Å, 1 Al at 1.78 Å and 2 K at 2.86 and 2.92 Å", "O4": "1 H at 0.98 Å, 1 Al at 1.77 Å and 2 K at 2.72 and 3.20 Å", "H1": "1 O at 0.97 Å, facing 1 O at 2.10 Å (O–H···O 165°)", "H2 and H3": "1 O at 0.98 Å, facing 1 O at 1.78 to 1.81 Å (O–H···O 173 to 176°)"}, "shortest_distances_of_other_pairs_Å": {"Al–Al": 3.16, "K–Al": 3.54, "K–K": 3.9}, "lowest_mixture_of_other_formulas": [{"formula": "KOH·H2O", "space_group": "P2_1/c", "share_of_atoms": 0.529, "formation_energy_eV_per_atom": -1.302, "structure_is_from": "the Materials Project"}, {"formula": "AlO(OH)", "space_group": "Pnma", "share_of_atoms": 0.353, "formation_energy_eV_per_atom": -2.498, "structure_is_from": "the Materials Project"}, {"formula": "KAlO2", "space_group": "Pbca", "share_of_atoms": 0.118, "formation_energy_eV_per_atom": -2.811, "structure_is_from": "the Materials Project"}], "energy_above_that_mixture_meV_per_atom": -7}, "measured": ["Measured on K2Al2O4(H2O)3 (phase not stated): density 2.13 g/cm³ (298 K).", "Measured on K2Al2O4(H2O)3 (orthorhombic): density 2.13 g/cm³."], "notes_on_the_results": {"notes": ["Through its 4 O, Al shares a corner with 1 Al (Al–O–Al 134°). That count leaves out K.", "The relaxed crystal is itself among the listed phases, one from OQMD.", "No moments survive from a start with parallel spins.", "The band gap is direct, at Γ."]}, "run_times": {"relaxation_and_ground_state": ["The learned potential PET-MAD, first guess at the structure, which DFT may not use (34 atoms): 26 s on 4 vCPUs (Intel Xeon).", "r²SCAN single point (34 atoms, 32 k-points, spin-polarised): 45 s on 4 vCPUs (Intel Xeon Platinum 8124M).", "r²SCAN single point (34 atoms, 96 k-points): 25 s on 16 vCPUs (Intel Xeon).", "r²SCAN relaxation (34 atoms, 32 k-points, 6 steps): 4 s on one H100 GPU.", "r²SCAN single point with band energies (34 atoms, 32 k-points, bands at 54 k-points): 15 s on 16 vCPUs (AMD EPYC).", "r²SCAN single point with band energies (34 atoms, 32 k-points, bands at 4 k-points): 15 s on 4 vCPUs (Intel Xeon Platinum 8488C).", "Together these used 16 vCPU-minutes and 4 s of an H100."]}}